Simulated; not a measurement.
{"formula": "IrPdSn4", "space_group": "P4/mmm", "property": "optical response and colour of a metal", "method": {"name": "r²SCAN", "program": "dft", "known_error": "In our tests on 21 metals, its reflectance near 633 nm missed the measured one by 4 percentage points in the median, but by 19 to 28 in copper, TiN and AuAl₂, and in an earlier test by 38 in VN."}, "notes": ["The spectrum is that of independent particles, without local fields or spin–orbit coupling. The free electrons' damping isn't calculated, but taken as 0.1 eV. The transitions between bands are smeared by 0.1 eV, and their lifetimes, which would smooth peaks and dips, are left out.", "A reflectance is a flat surface's at normal incidence, and the colour is that of its mirror reflection in daylight. They and ε are means over polarisations. The film is free-standing and has that mean ε, and the sunlight is AM1.5G. The sphere is far smaller than the wavelength, and a value for a range is a mean over photon energy.", "The lowest plasmon is taken as the first energy at which ε₁ rises through zero with an ε₂ under 2, or under 5 if that zero is sharp. The strongest peak of energy loss can lie far higher. Over 8 eV ε₁ often grazes zero, so the plasmon can be many eV wide, and another zero could have counted. Its energy hasn't been tested against measurement."], "structure": {"cell": {"a": 4.538, "c": 6.396}, "sites": [["Ir", "1a", 0, 0, 0], ["Pd", "1d", 0.5, 0.5, 0.5], ["Sn", "4i", 0, 0.5, 0.2467]], "relaxed_in": "r²SCAN", "starting_structure": "a calculated one from the Alexandria database"}, "values": {"unscreened_plasma_energy_of_free_electrons_eV": 5.23, "least_unscreened_plasma_energy_over_polarisations_eV": 4.95, "polarisation_of_plasmon_and_onset": "none, as they are those of the mean ε", "lowest_plasmon_eV": 15.25, "interband_onset_eV": null, "reflectance_percent": {"450 nm": 55, "550 nm": 56, "633 nm": 54, "650 nm": 54}, "permittivity_at_633_nm": {"ε1": 1.7, "ε2": 22}, "interband_ε2": {"0.5 eV": 50, "0.75 eV": 27, "1 eV": 21, "1.25 eV": 22, "1.5 eV": 21, "2 eV": 22, "3 eV": 13, "5 eV": 9.6}, "colour_CIELAB": {"L*": 79, "a*": -1, "b*": 1, "C*": 1}, "sunlight_absorbed_by_an_opaque_piece_percent": 41, "daylight_through_a_10_nm_film_percent": 21, "width_of_hyperbolic_range_eV": 0.0, "absorption_of_a_small_sphere_in_water_um2_per_um3": {"400 to 700 nm": 15, "700 to 1350 nm": 6.2}, "mean_interband_ε2_from_800_to_2500_nm": 26}, "ground_state": {"method": "r²SCAN", "program": "dft", "energy_above_hull_meV_per_atom": 0, "magnetic_order": "none"}, "notes_on_the_results": {"notes": ["The free electrons' plasma energy is 5.23 eV (5.4 across c and 5.0 along c). The mean ε₁ first rises through zero at 1.51 eV, but with an ε₂ of 21 that is too damped to count as a plasmon. The lowest zero that is sharp, or has little loss, is the plasmon at 15.25 eV.", "The mean ε₂ of the transitions between bands is already over 1 at 0.3 eV, the lowest energy that is looked at, so no onset is given. A clear window, in which it stays under 1 just above the plasmon, is looked for only where the plasmon lies under 5 eV.", "At 633 nm, depending on the polarisation, it reflects 53% across c and 57% along c, a contrast of 4 points.", "The absorption of a small sphere of it in water has no strong, clear peak between 0.5 and 5 eV, but rises to 53 μm² per μm³ by 5 eV. The sphere's plasmon needs ε₁ near −3.5 and a small ε₂.", "From 4.45 eV to 4.83 eV, ε₁ is negative for one polarisation and positive for another, and that is the widest of several such stretches. But to count as hyperbolic it has to be larger in size than ε₂ in both, and no such range is 0.05 eV wide. Within that stretch it comes nearest at 4.68 eV, where ε is −0.77 + 9.9i across c and 0.63 + 9.5i along c."]}, "run_times": {"this_property": ["r²SCAN single point with independent-particle optics (6 atoms, 490 k-points, 245-point k-mesh for the optics, 95 bands, k·p interpolation between the k-points): 55 s on 4 vCPUs (AMD EPYC)."]}}